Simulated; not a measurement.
{"formula": "Sc2CSe", "space_group": "P6_3/mmc", "property": "plasma frequency and Fermi velocity", "method": {"name": "r²SCAN", "program": "The DFT code and BoltzTraP2 26.3.1", "known_error": "In our tests on 28 metals, its plasma frequencies missed the measured ones by 13% in the median and were mostly too high, most of all in the magnets Fe and FeSn, at 1.7 and 2.6 times the measured."}, "notes": ["BoltzTraP2 interpolated the bands from 350 irreducible k-points. The sums over the Fermi surface are at 300 K, without spin–orbit coupling. The plasma frequency is Drude's, unscreened. All electrons are taken to have one mean free path λ, which isn't calculated. Correlations that make electrons heavier are left out."], "caution": "Some of these results are doubtful; see the notes after them.", "values": {"plasma_frequency_eV": 1.03, "rms_fermi_velocity_1e5_m_per_s": 3.55, "resistivity_times_mean_free_path_1e-16_ohm_m2": 172, "lowest_plasma_frequency_eV": 0.82, "highest_plasma_frequency_eV": 1.12, "resistivity_times_mean_free_path_along_best_axis_1e-16_ohm_m2": 149, "resistivity_times_mean_free_path_along_worst_axis_1e-16_ohm_m2": 250}, "structure": {"cell": {"a": 3.509, "c": 12.29}, "sites": [["Sc", "4f", "1/3", "2/3", 0.5982], ["C", "2a", 0, 0, 0], ["Se", "2c", "1/3", "2/3", 0.25]], "relaxed_in": "r²SCAN", "starting_structure": "a calculated one, made by putting other elements into a structure from the Materials Project or the Crystallography Open Database and relaxing it with the learned potential PET-OMat"}, "ground_state": {"method": "r²SCAN", "program": "dft", "energy_above_hull_meV_per_atom": 0, "magnetic_order": "none"}, "notes_on_the_results": {"notes": ["The plasma frequency is 1.12 eV in the ab plane and 0.82 along c, with a root mean square of 1.03. On their own k-mesh, these sums have 0.053 states per eV and atom at the Fermi level.", "The resistivity times λ is 149 × 10⁻¹⁶ Ω m² in the ab plane and 250 along c, with a harmonic mean of 172.", "In this method it has few carriers, whose number rests on a slight overlap of the bands, so these figures are only rough."]}, "run_times": {"this_property": ["r²SCAN single point with band energies, 2 runs (8 atoms, 484 k-points): 11 s (bands at 63 k-points) and 20 s (bands at 160 k-points) on 4 vCPUs (AMD EPYC).", "r²SCAN single point with band energies, 3 runs (8 atoms, 484 k-points): from 10 s (bands at 350 k-points) to 14 s (bands at 320 k-points) on 16 vCPUs (AMD EPYC), summing to 37 s.", "BoltzTraP2, band interpolation and Boltzmann transport, 3 runs (8 atoms, 6 bands): from 3 s (160 irreducible k-points) to 4 s (63 irreducible k-points) on 4 vCPUs (AMD EPYC), summing to 10 s.", "Together these used 13 vCPU-minutes."]}}